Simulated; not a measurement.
{"formula": "CeCdTl", "space_group": "P6_3/mmc", "property": "relaxed structure and formation energy", "method": {"name": "r²SCAN", "program": "our DFT code", "known_error": "On alloys and other crystals with few anions or none in our tests, it missed measured formation enthalpies by 0.05 eV per atom and volumes by 1.5% on average."}, "notes": ["A learned potential took the relaxation's first steps, and DFT finished it. No distortion of lower symmetry was looked for, except any that an order of spins or orbitals brings, so the crystal may be unstable against one.", "The values with spin–orbit coupling rest on a further run, with no atom moved and the spins started along c. All the others leave it out. In our tests on six compounds, our DFT code and VASP differed by 0.01 eV per atom on average in the coupling's effect on the formation energy.", "The hull is built from a list of measured and predicted phases of these elements, in the same method. Most of those were relaxed by a learned potential and then loosely by DFT, which in a few left the potential's cell as it was.", "Without spin–orbit coupling, which lowers free atoms of Tl, Pb, Bi and Po, the cohesive energy is too high.", "The states at the Fermi level are averaged over about 0.1 eV.", "The formation energy is relative to fcc Ce, hcp Cd and hcp Tl.", "r²SCAN leaves the 4f electron of trivalent Ce at the Fermi level, which can make an insulator a metal. A partly filled 4f shell has several states in r²SCAN, and a calculation can end in one that is up to 0.1 eV per atom above the lowest.", "r²SCAN can give a metal moments that are too large, or that the real one lacks, and can choose the wrong order.", "The moment on Ce is the spin alone, without the orbital moment, which opposes the spin and is usually larger."], "values": {"formation_energy_eV_per_atom": -0.399, "energy_above_hull_meV_per_atom": 45, "cohesive_energy_eV_per_atom": 2.77, "band_gap_eV": 0.0, "states_at_fermi_level_per_eV_per_atom": 0.53, "unenhanced_sommerfeld_coefficient_mJ_per_K2_per_mol_of_atoms": 1.25, "density_g_per_cm3": 9.26, "volume_Å3_per_atom": 27.3, "magnetic_order": "antiferromagnetic", "kind_of_order_is_decided_in_this_method": true, "net_moment_μB_per_formula_unit": 0.0, "formation_energy_with_spin_orbit_eV_per_atom": -0.43, "band_gap_with_spin_orbit_eV": 0.0, "states_at_fermi_level_with_spin_orbit_per_eV_per_atom": 0.53, "dimensions_of_bonding": 3, "is_polar": false, "nearest_neighbours_Å": {"Cd–Tl": 2.9, "Ce–Cd": 3.45}, "neighbours": {"Ce": "6 Cd at 3.45 Å, 6 Tl at 3.45 Å and 2 Ce at 3.75 Å", "Cd": "5 Tl (3 at 2.90 and 2 at 3.75 Å) and 6 Ce at 3.45 Å", "Tl": "5 Cd (3 at 2.90 and 2 at 3.75 Å) and 6 Ce at 3.45 Å"}, "lowest_mixture_of_other_formulas": [{"formula": "Ce3Tl5", "space_group": "Cmcm", "share_of_atoms": 0.525, "formation_energy_eV_per_atom": -0.445, "structure_is_by_analogy": true}, {"formula": "CeCd2", "space_group": "P6/mmm", "share_of_atoms": 0.311, "formation_energy_eV_per_atom": -0.356, "structure_is_from": "the Materials Project"}, {"formula": "Ce6Cd23Tl", "space_group": "Fm-3m", "share_of_atoms": 0.164, "formation_energy_eV_per_atom": -0.288, "structure_is_by_analogy": true}], "energy_above_that_mixture_meV_per_atom": -7}, "structure": {"cell": {"a": 5.023, "c": 7.497}, "sites": [["Ce", "2a", 0, 0, 0], ["Cd", "2c", "1/3", "2/3", 0.25], ["Tl", "2d", "1/3", "2/3", 0.75]], "relaxed_in": "r²SCAN", "before_relaxation": {"source": "a calculated one from the Materials Project", "space_group": "P6_3/mmc", "cell": {"a": 5.089, "c": 7.026}, "sites": [["Ce", "2a", 0, 0, 0], ["Cd", "2c", "1/3", "2/3", 0.25], ["Tl", "2d", "1/3", "2/3", 0.75]]}}, "notes_on_the_results": {"notes": ["The crystal lies 45 meV per atom above another structure of this formula, one from OQMD in space group P6_3mc. That structure has a formation energy of −0.444 eV per atom and 27.6 Å³ per atom, and is listed with 6 atoms in its primitive cell. On its own mesh of k-points, that structure's gap is zero in r²SCAN."]}, "run_times": {"relaxation_and_ground_state": ["Our DFT code, r²SCAN single point, 8 runs: from 21 s (6 atoms, 384 k-points, light settings) to 1.8 min (6 atoms, 1,008 k-points, spin-polarised) on 4 vCPUs (AMD EPYC), summing to 8.6 min.", "Our DFT code, r²SCAN single point, 6 runs (spin-polarised): from 38 s (12 atoms, 192 k-points, light settings) to 4.6 min (24 atoms, 252 k-points) on 16 vCPUs (AMD EPYC), summing to 12 min.", "Our DFT code, r²SCAN relaxation, 2 runs (6 atoms, 384 k-points, spin-polarised): 70 s (7 steps) and 1.7 min (9 steps) on 16 vCPUs (AMD EPYC).", "Our DFT code, r²SCAN single point with band energies (12 atoms, 504 k-points, bands at 156 k-points, spin-polarised): 3.5 min on 16 vCPUs (Intel Xeon).", "Our DFT code, r²SCAN single point with density of states (12 atoms, 64 k-points, 512-point k-mesh for the density of states, spin-polarised): 47 s on 16 vCPUs (AMD EPYC).", "Our DFT code, r²SCAN+SOC single point with density of states (12 atoms, 64 k-points, 512-point k-mesh for the density of states): 25 min on 16 vCPUs (Intel Xeon).", "Together these used 12 vCPU-hours."]}}